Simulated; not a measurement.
{"series": "Binding of C₆H₅O₇³⁻, to give M(II) with 1 × citrate, at a net charge of −1", "what_changes": "the element M", "about": "These values are gathered from the members' own records, and the series may have further members that aren't given here. A pair of members is compared in the methods that have both. The methods disagree on it if two put it in opposite orders, each by more than any stated margin, and it's otherwise too close to tell if one is within that margin. Signs are counted likewise. A percentage is null where the mean size is within the margin. Agreement between methods doesn't show that they're right.", "quantities": [{"quantity": "log₁₀ K of binding, with 12 outer waters", "methods_and_checks": ["Single points in def2-TZVPD and SMD water, with any CCSD(T) in a local approximation (DLPNO) and near its basis limit, on B3LYP-D4's structures and vibrations of the lowest forms that a learned potential proposed, at 25 °C. Any CCSD(T) has ωB97M-V's outer waters. All methods share their arrangements, which scatter by about 6 kJ/mol a solute, so small differences between members may be chance. Against 553 binding constants that were measured, or follow from measured constants, ωB97M-V's values with 12 outer waters were 2.5 powers of ten off on average (50% of their mean size), with a mean error of +1.8. The other methods' average misses were: PBE0-D3(BJ) 3.3, r²SCAN-D4 2.9, CCSD(T) 2.5 (on 131). Between like-charged cases that differ only in the ion or the ligand, the 2741 changes were off by 67% of their measured mean size, and 92% of the 1754 of a power of ten or more had the right sign. Within one oxidation state, the 2708 changes were off by 67% of their measured mean size, and 92% of the 1736 of a power of ten or more had the right sign. The check of ωB97M-V, whose marks were 2 powers of ten, 50% and 85%, was missed."], "members": [{"member": "Mg", "note": "[Mg(H₂O)₆]²⁺ + C₆H₅O₇³⁻ ⇌ [Mg(C₆H₅O₇)(H₂O)₃]⁻ + 3 H₂O.", "ωB97M-V": 11.2, "PBE0-D3(BJ)": 13.7, "r²SCAN-D4": 12.9}, {"member": "Ca", "note": "[Ca(H₂O)₈]²⁺ + C₆H₅O₇³⁻ ⇌ [Ca(C₆H₅O₇)(H₂O)₅]⁻ + 3 H₂O.", "ωB97M-V": 8.9, "PBE0-D3(BJ)": 11.3, "r²SCAN-D4": 10.8}, {"member": "Mn", "note": "[Mn(H₂O)₆]²⁺ + C₆H₅O₇³⁻ ⇌ [Mn(C₆H₅O₇)(H₂O)₄]⁻ + 2 H₂O.", "ωB97M-V": 8.9, "PBE0-D3(BJ)": 10.5, "r²SCAN-D4": 11.2}, {"member": "Fe", "note": "[Fe(H₂O)₆]²⁺ + C₆H₅O₇³⁻ ⇌ [Fe(C₆H₅O₇)(H₂O)₃]⁻ + 3 H₂O.", "ωB97M-V": 10.6, "PBE0-D3(BJ)": 13.9, "r²SCAN-D4": 13.1}, {"member": "Co", "note": "[Co(H₂O)₆]²⁺ + C₆H₅O₇³⁻ ⇌ [Co(C₆H₅O₇)(H₂O)₃]⁻ + 3 H₂O.", "ωB97M-V": 11.1, "PBE0-D3(BJ)": 14.0, "r²SCAN-D4": 13.7}, {"member": "Ni", "note": "[Ni(H₂O)₆]²⁺ + C₆H₅O₇³⁻ ⇌ [Ni(C₆H₅O₇)(H₂O)₃]⁻ + 3 H₂O.", "ωB97M-V": 12.7, "PBE0-D3(BJ)": 15.2, "r²SCAN-D4": 15.5}, {"member": "Cu", "note": "[Cu(H₂O)₆]²⁺ + C₆H₅O₇³⁻ ⇌ [Cu(C₆H₅O₇)(H₂O)₃]⁻ + 3 H₂O.", "ωB97M-V": 13.0, "PBE0-D3(BJ)": 15.9, "r²SCAN-D4": 15.4}, {"member": "Zn", "note": "[Zn(H₂O)₆]²⁺ + C₆H₅O₇³⁻ ⇌ [Zn(C₆H₅O₇)(H₂O)₃]⁻ + 3 H₂O.", "ωB97M-V": 10.8, "PBE0-D3(BJ)": 13.9, "r²SCAN-D4": 12.9}, {"member": "Ge", "note": "[Ge(H₂O)₄]²⁺ + C₆H₅O₇³⁻ ⇌ [Ge(C₆H₅O₇)]⁻ + 4 H₂O.", "ωB97M-V": 18.2, "PBE0-D3(BJ)": 19.8, "r²SCAN-D4": 17.5}, {"member": "Sr", "note": "[Sr(H₂O)₉]²⁺ + C₆H₅O₇³⁻ ⇌ [Sr(C₆H₅O₇)(H₂O)₅]⁻ + 4 H₂O.", "ωB97M-V": 6.8, "PBE0-D3(BJ)": 11.1, "r²SCAN-D4": 8.9}, {"member": "Cd", "note": "[Cd(H₂O)₇]²⁺ + C₆H₅O₇³⁻ ⇌ [Cd(C₆H₅O₇)(H₂O)₅]⁻ + 2 H₂O.", "ωB97M-V": 9.4, "PBE0-D3(BJ)": 10.9, "r²SCAN-D4": 11.2}, {"member": "Sn", "note": "[Sn(H₂O)₅]²⁺ + C₆H₅O₇³⁻ ⇌ [Sn(C₆H₅O₇)(H₂O)]⁻ + 4 H₂O.", "ωB97M-V": 12.8, "PBE0-D3(BJ)": 15.2, "r²SCAN-D4": 14.3}, {"member": "Ba", "note": "[Ba(H₂O)₉]²⁺ + C₆H₅O₇³⁻ ⇌ [Ba(C₆H₅O₇)(H₂O)₅]⁻ + 4 H₂O.", "ωB97M-V": 5.0, "PBE0-D3(BJ)": 8.6, "r²SCAN-D4": 7.1}, {"member": "Pb", "note": "[Pb(H₂O)₆]²⁺ + C₆H₅O₇³⁻ ⇌ [Pb(C₆H₅O₇)(H₂O)₂]⁻ + 4 H₂O.", "ωB97M-V": 10.1, "PBE0-D3(BJ)": 11.5, "r²SCAN-D4": 11.8}], "agreement": {"margin": 0.5, "all methods": {"on_each_member's_sign": {"agree": 14, "disagree": 0}, "on_each_pair's_order": {"agree": 73, "disagree": 1, "too_close_to_tell": 17}}, "PBE0-D3(BJ) against ωB97M-V": {"on_each_member's_sign": {"agree": 14, "disagree": 0}, "on_each_pair's_order": {"agree": 73, "disagree": 1, "too_close_to_tell": 17}, "mean_difference": 2.57, "mean_absolute_difference_as_percent_of_the_mean_size": 24.1, "mean_absolute_difference_in_changes_between_members_as_percent_of_their_mean_size": 28.9}, "r²SCAN-D4 against ωB97M-V": {"on_each_member's_sign": {"agree": 14, "disagree": 0}, "on_each_pair's_order": {"agree": 78, "disagree": 0, "too_close_to_tell": 13}, "mean_difference": 1.91, "mean_absolute_difference_as_percent_of_the_mean_size": 18.9, "mean_absolute_difference_in_changes_between_members_as_percent_of_their_mean_size": 23.2}}}, {"quantity": "log₁₀ K of binding, with no outer waters", "methods_and_checks": ["Single points in def2-TZVPD and SMD water, with any CCSD(T) in a local approximation (DLPNO) and near its basis limit, on B3LYP-D4's structures and vibrations of the lowest forms that a learned potential proposed, at 25 °C. Each species' form was chosen by ωB97M-V, allowing for outer waters, and so needn't be its lowest without them, or in another method. Against 553 binding constants that were measured, or follow from measured constants, ωB97M-V's values with no outer waters were 9.3 powers of ten off on average (185% of their mean size), with a mean error of +9.3. The other methods' average misses were: PBE0-D3(BJ) 10.0, r²SCAN-D4 10.1, LC-ωPBE-D3(BJ) 10.4, CCSD(T) 9.1 (on 188). Between like-charged cases that differ only in the ion or the ligand, the 2741 changes were off by 121% of their measured mean size, and 93% of the 1754 of a power of ten or more had the right sign. Within one oxidation state, the 2708 changes were off by 120% of their measured mean size, and 93% of the 1736 of a power of ten or more had the right sign. The check of ωB97M-V, whose marks were 2 powers of ten, 50% and 85%, was missed."], "members": [{"member": "Mg", "note": "[Mg(H₂O)₆]²⁺ + C₆H₅O₇³⁻ ⇌ [Mg(C₆H₅O₇)(H₂O)₃]⁻ + 3 H₂O.", "ωB97M-V": 17.5, "PBE0-D3(BJ)": 18.3, "r²SCAN-D4": 17.5, "LC-ωPBE-D3(BJ)": 18.9}, {"member": "Ca", "note": "[Ca(H₂O)₉]²⁺ + C₆H₅O₇³⁻ ⇌ [Ca(C₆H₅O₇)(H₂O)₅]⁻ + 4 H₂O.", "ωB97M-V": 16.8, "PBE0-D3(BJ)": 17.8, "r²SCAN-D4": 16.8, "LC-ωPBE-D3(BJ)": 18.4}, {"member": "Mn", "note": "[Mn(H₂O)₆]²⁺ + C₆H₅O₇³⁻ ⇌ [Mn(C₆H₅O₇)(H₂O)₄]⁻ + 2 H₂O.", "ωB97M-V": 14.7, "PBE0-D3(BJ)": 15.1, "r²SCAN-D4": 15.8, "LC-ωPBE-D3(BJ)": 14.8}, {"member": "Fe", "note": "[Fe(H₂O)₆]²⁺ + C₆H₅O₇³⁻ ⇌ [Fe(C₆H₅O₇)(H₂O)₃]⁻ + 3 H₂O.", "ωB97M-V": 19.3, "PBE0-D3(BJ)": 20.4, "r²SCAN-D4": 20.5, "LC-ωPBE-D3(BJ)": 21.0}, {"member": "Co", "note": "[Co(H₂O)₆]²⁺ + C₆H₅O₇³⁻ ⇌ [Co(C₆H₅O₇)(H₂O)₃]⁻ + 3 H₂O.", "ωB97M-V": 20.8, "PBE0-D3(BJ)": 21.6, "r²SCAN-D4": 21.7, "LC-ωPBE-D3(BJ)": 22.4}, {"member": "Ni", "note": "[Ni(H₂O)₆]²⁺ + C₆H₅O₇³⁻ ⇌ [Ni(C₆H₅O₇)(H₂O)₃]⁻ + 3 H₂O.", "ωB97M-V": 22.2, "PBE0-D3(BJ)": 22.9, "r²SCAN-D4": 23.3, "LC-ωPBE-D3(BJ)": 23.7}, {"member": "Cu", "note": "[Cu(H₂O)₆]²⁺ + C₆H₅O₇³⁻ ⇌ [Cu(C₆H₅O₇)(H₂O)₃]⁻ + 3 H₂O.", "ωB97M-V": 22.1, "PBE0-D3(BJ)": 23.2, "r²SCAN-D4": 24.2, "LC-ωPBE-D3(BJ)": 24.1}, {"member": "Zn", "note": "[Zn(H₂O)₆]²⁺ + C₆H₅O₇³⁻ ⇌ [Zn(C₆H₅O₇)(H₂O)₃]⁻ + 3 H₂O.", "ωB97M-V": 19.4, "PBE0-D3(BJ)": 20.2, "r²SCAN-D4": 19.7, "LC-ωPBE-D3(BJ)": 21.0}, {"member": "Ge", "note": "[Ge(H₂O)₄]²⁺ + C₆H₅O₇³⁻ ⇌ [Ge(C₆H₅O₇)]⁻ + 4 H₂O.", "ωB97M-V": 42.8, "PBE0-D3(BJ)": 44.6, "r²SCAN-D4": 43.6, "LC-ωPBE-D3(BJ)": 46.6}, {"member": "Sr", "note": "[Sr(H₂O)₉]²⁺ + C₆H₅O₇³⁻ ⇌ [Sr(C₆H₅O₇)(H₂O)₅]⁻ + 4 H₂O.", "ωB97M-V": 12.5, "PBE0-D3(BJ)": 13.4, "r²SCAN-D4": 11.9, "LC-ωPBE-D3(BJ)": 14.2}, {"member": "Cd", "note": "[Cd(H₂O)₇]²⁺ + C₆H₅O₇³⁻ ⇌ [Cd(C₆H₅O₇)(H₂O)₅]⁻ + 2 H₂O.", "ωB97M-V": 15.2, "PBE0-D3(BJ)": 16.2, "r²SCAN-D4": 16.4, "LC-ωPBE-D3(BJ)": 15.5}, {"member": "Sn", "note": "[Sn(H₂O)₅]²⁺ + C₆H₅O₇³⁻ ⇌ [Sn(C₆H₅O₇)(H₂O)]⁻ + 4 H₂O.", "ωB97M-V": 29.5, "PBE0-D3(BJ)": 30.5, "r²SCAN-D4": 29.7, "LC-ωPBE-D3(BJ)": 32.2}, {"member": "Ba", "note": "[Ba(H₂O)₉]²⁺ + C₆H₅O₇³⁻ ⇌ [Ba(C₆H₅O₇)(H₂O)₅]⁻ + 4 H₂O.", "ωB97M-V": 12.3, "PBE0-D3(BJ)": 12.9, "r²SCAN-D4": 12.1, "LC-ωPBE-D3(BJ)": 13.3}, {"member": "Pb", "note": "[Pb(H₂O)₆]²⁺ + C₆H₅O₇³⁻ ⇌ [Pb(C₆H₅O₇)(H₂O)₂]⁻ + 4 H₂O.", "ωB97M-V": 20.3, "PBE0-D3(BJ)": 21.2, "r²SCAN-D4": 20.5, "LC-ωPBE-D3(BJ)": 22.1}], "agreement": {"margin": 0.5, "all methods": {"on_each_member's_sign": {"agree": 14, "disagree": 0}, "on_each_pair's_order": {"agree": 83, "disagree": 0, "too_close_to_tell": 8}}, "PBE0-D3(BJ) against ωB97M-V": {"on_each_member's_sign": {"agree": 14, "disagree": 0}, "on_each_pair's_order": {"agree": 85, "disagree": 0, "too_close_to_tell": 6}, "mean_difference": 0.921, "mean_absolute_difference_as_percent_of_the_mean_size": 4.5, "mean_absolute_difference_in_changes_between_members_as_percent_of_their_mean_size": 4.2}, "r²SCAN-D4 against ωB97M-V": {"on_each_member's_sign": {"agree": 14, "disagree": 0}, "on_each_pair's_order": {"agree": 84, "disagree": 0, "too_close_to_tell": 7}, "mean_difference": 0.593, "mean_absolute_difference_as_percent_of_the_mean_size": 3.5, "mean_absolute_difference_in_changes_between_members_as_percent_of_their_mean_size": 10.5}, "LC-ωPBE-D3(BJ) against ωB97M-V": {"on_each_member's_sign": {"agree": 14, "disagree": 0}, "on_each_pair's_order": {"agree": 85, "disagree": 0, "too_close_to_tell": 6}, "mean_difference": 1.63, "mean_absolute_difference_as_percent_of_the_mean_size": 8.0, "mean_absolute_difference_in_changes_between_members_as_percent_of_their_mean_size": 12.0}}}, {"quantity": "the product's shortest bond from the centre to that ligand, in Å", "methods_and_checks": ["B3LYP-D4 in C-PCM water, with no outer waters. Each species' form was chosen by ωB97M-V, allowing for outer waters, and so needn't be its lowest without them, or in another method."], "members": [{"member": "Mg", "note": "In [Mg(C₆H₅O₇)(H₂O)₃]⁻.", "B3LYP-D4": 2.034}, {"member": "Ca", "note": "In [Ca(C₆H₅O₇)(H₂O)₅]⁻.", "B3LYP-D4": 2.405}, {"member": "Mn", "note": "In [Mn(C₆H₅O₇)(H₂O)₄]⁻.", "B3LYP-D4": 2.12}, {"member": "Fe", "note": "In [Fe(C₆H₅O₇)(H₂O)₃]⁻.", "B3LYP-D4": 2.058}, {"member": "Co", "note": "In [Co(C₆H₅O₇)(H₂O)₃]⁻.", "B3LYP-D4": 2.057}, {"member": "Ni", "note": "In [Ni(C₆H₅O₇)(H₂O)₃]⁻.", "B3LYP-D4": 2.033}, {"member": "Cu", "note": "In [Cu(C₆H₅O₇)(H₂O)₃]⁻.", "B3LYP-D4": 1.968}, {"member": "Zn", "note": "In [Zn(C₆H₅O₇)(H₂O)₃]⁻.", "B3LYP-D4": 2.059}, {"member": "Ge", "note": "In [Ge(C₆H₅O₇)]⁻.", "B3LYP-D4": 1.904}, {"member": "Sr", "note": "In [Sr(C₆H₅O₇)(H₂O)₅]⁻.", "B3LYP-D4": 2.537}, {"member": "Cd", "note": "In [Cd(C₆H₅O₇)(H₂O)₅]⁻.", "B3LYP-D4": 2.294}, {"member": "Sn", "note": "In [Sn(C₆H₅O₇)(H₂O)]⁻.", "B3LYP-D4": 2.13}, {"member": "Ba", "note": "In [Ba(C₆H₅O₇)(H₂O)₅]⁻.", "B3LYP-D4": 2.747}, {"member": "Pb", "note": "In [Pb(C₆H₅O₇)(H₂O)₂]⁻.", "B3LYP-D4": 2.364}]}]}